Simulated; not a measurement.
{"formula": "SrMg2Zn2Ge2", "space_group": "R-3m", "property": "Bader charges", "method": {"name": "r²SCAN, with Bader's analysis of the density", "program": "our DFT code", "known_error": "In our tests on over 100 crystals, our DFT code's and VASP's mean charges of an element differed by 0.01 e in the median, and by about 0.3 e at most, in perchlorates, where our DFT code's match a calculation with all the electrons."}, "notes": ["A Bader charge is not an oxidation state: in a salt it's usually smaller, and in an alloy it also counts how the atoms share the space.", "Our own script averages the atoms' charges, and gives any maximum of the density on a bond between two like atoms of a non-metal or metalloid to those atoms.", "Electrons between the atoms, as in an electride, count as an atom's unless the density has a maximum there."], "values": {"mean_charges_e": {"Sr": 1.38, "Mg": 1.55, "Zn": -0.59, "Ge": -1.64}, "mean_basin_volumes_Å3": {"Sr": 21.0, "Mg": 6.3, "Zn": 21.3, "Ge": 34.2}}, "structure": {"cell": {"a": 4.456, "c": 25.21}, "sites": [["Sr", "3a", 0, 0, 0], ["Mg", "6c", 0, 0, 0.1396], ["Zn", "6c", 0, 0, 0.4456], ["Ge", "6c", 0, 0, 0.252]], "relaxed_in": "r²SCAN", "starting_structure": "a calculated one from the Alexandria database"}, "ground_state": {"method": "r²SCAN", "program": "our DFT code", "energy_above_hull_meV_per_atom": 132, "magnetic_order": "none"}, "run_times": {"this_property": ["Our DFT code, r²SCAN single point with Bader charges (7 atoms, 722 k-points): 28 s on 4 vCPUs (Intel Xeon)."]}}